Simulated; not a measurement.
{"material": "amorphous Ge₄₁Se₅₉", "family": "selector and phase-change alloys", "design": {"base": "Ge", "second": "Se", "second_percent": 59, "third": null, "third_percent": 0, "fourth": null, "fourth_percent": 0}, "nominal_atomic_percent": {"Ge": 41.0, "Se": 59.0}, "method": "A learned potential (a NEP) cooled 6 melts of about 100 atoms (starting temperature 1200 K) at 0.7 K/ps, under 0.3 GPa, and another, PET-MAD, annealed them. r²SCAN+rVV10 then relaxed each glass's atoms and volume at 0 K. The melts were cooled under a load, which was chosen to bring six trial glasses near their measured densities. So fast a quench leaves more disorder than a real glass has, and the composition may really crystallise or unmix. VASP then calculated the cells in r²SCAN+rVV10 at one k-point, without spin. A cell counts as relaxed if no force is over 0.15 eV/Å. A learned potential proposes how the ions follow a strain or a field, and directions in which it slides are pinned. That can leave one cell's modulus a fifth too high. The moduli are Voigt's averages, an upper bound. Neighbours are counted within 0.4 Å of the sum of their covalent radii but not across four-membered rings, and their means are over the atoms. The mean bond length averages each kind of bond's median. The formation energy is from the elements' crystals and molecules, whose runs had their own cutoff and k-meshes, with no correction. The electrons' responses are plain r²SCAN's. The spectrum is of independent electrons on a finer mesh, with the empty bands raised by HSE06's shift. Tauc's line is fitted where α is 100,000 to 400,000 per cm. The index is at 1550 nm, from that spectrum alone. The index leaves out the defects' absorption, below the Tauc gap or under 0.25 eV in r²SCAN. A nearly gapless cell's index can be a fifth from the others'.", "check_against_measurements": {"summary": "Against measurements on chalcogenide films and glasses, this method's mean error, and its root-mean-square error in a change, were: density 3% low and 4% (32 cases, and 1 with no value); Young's modulus 14% low and 20% (32 cases); index 7% high and 11% (18 cases); dielectric constant κ 4% high and 24% (8 cases, and 2 with no value); Tauc gap 22% low and 29% (27 cases). Over amorphous materials of all sorts, they were 1% high and 2% for 50 bond lengths, and 1% high and 13% for 53 coordination numbers. Between like materials the Tauc gap did no better than predicting no change. There were too few cases to judge dielectric constant κ. No formation energy or thermal conductivity was compared.", "properties": {"density": {"bar": "met", "least_change_taken_as_resolved": "10%"}, "Young's modulus": {"bar": "missed, with an error in a change of 20%, against a bar of 13% and 44% for predicting no change", "least_change_taken_as_resolved": "22%"}, "refractive index": {"bar": "missed, with an error in a change of 11%, against a bar of 3.5% and 22% for predicting no change", "least_change_taken_as_resolved": "13%"}, "mean bond length": {"bar": "missed, with an error in a change of 2.7% among films, against a bar of 2% and 22% for predicting no change", "least_change_taken_as_resolved": "4%"}, "mean coordination number": {"bar": "missed, with an error in a change of 13% (15% among films), against a bar of 10% and 69% for predicting no change", "least_change_taken_as_resolved": "17%"}}, "failed": {"Tauc gap, between like materials": "an error in a change of 29%, against a bar of 9% and 24% for predicting no change"}}, "remarks": ["Tauc's line is fitted to the cells' mean r²SCAN spectrum of independent electrons, raised by that much, where α is 100,000 to 400,000 cm⁻¹."], "density_g_per_cm3": {"mean": 4.482, "standard_error": 0.02, "cells": 6}, "youngs_modulus_gpa": {"mean": 21.218, "standard_error": 0.813, "cells": 6}, "refractive_index": {"mean": 2.873, "standard_error": 0.02, "cells": 4}, "static_dielectric_constant": {"mean": 13.565, "standard_error": 0.401, "cells": 4}, "tauc_gap_ev": {"mean": 1.258, "standard_error": 0.059, "cells": 4}, "mean_coordination": {"mean": 2.79, "standard_error": 0.007, "cells": 6}, "mean_bond_length_angstrom": {"mean": 2.423, "standard_error": 0.004, "cells": 6}, "formation_energy_ev_per_atom": {"mean": -0.171, "standard_error": 0.001, "cells": 6}, "reuss_lower_bound_on_youngs_modulus_gpa": 18.939, "neighbours": {"Ge": {"Ge": {"number": 0.301, "median_distance_angstrom": 2.56}, "Se": {"number": 3.252, "median_distance_angstrom": 2.416}}, "Se": {"Ge": {"number": 2.26, "median_distance_angstrom": 2.416}}}, "spectrum": {"note": "Near and below the gap it includes the defect states that so fast a quench leaves.", "photon_energy_ev": [0.3, 0.8, 1.3, 1.8, 2.3, 2.8, 3.3, 3.8, 4.3], "epsilon_2": [0.0, 0.0, 0.111, 1.691, 3.875, 5.246, 7.055, 8.292, 9.398]}, "notes_on_the_results": {"remarks": ["HSE06's highest filled and lowest empty levels at Γ, which may be a defect's, lie 1.26, 1.44, 1.59, 1.44 eV apart in the cells. It puts the six levels on each side of the gap 0.47 eV further apart, on average, than r²SCAN does.", "The cells' own indices are 2.912, 2.895, 2.821, 2.865, and those cells' mean density is 4.507 g/cm³."]}, "run_times": ["melt and quench on a learned NEP in LAMMPS, and an anneal on PET-MAD-S 1.6, 6 runs (100 atoms): 1,104 to 1,152 s each on 4 vCPUs (AMD EPYC).", "r²SCAN+rVV10 relaxation in VASP, 6 runs (100 atoms): 402 to 2,076 s each on 16 vCPUs (AMD EPYC, Intel Xeon).", "r²SCAN response to a field in VASP, 4 runs (100 atoms): 1,313 to 1,705 s each on 16 vCPUs (AMD EPYC).", "r²SCAN+rVV10 force constants in VASP, 4 runs (100 atoms): 468 to 787 s each on 16 vCPUs (AMD EPYC).", "r²SCAN+rVV10 elastic constants in VASP, 6 runs (100 atoms): 638 to 1,880 s each on 16 vCPUs (AMD EPYC, Intel Xeon).", "HSE06 levels in VASP, 4 runs (100 atoms): 142 to 211 s each on 16 vCPUs (AMD EPYC).", "r²SCAN optical spectrum in VASP, 4 runs (100 atoms): 346 to 645 s each on 16 vCPUs (AMD EPYC, Intel Xeon)."]}